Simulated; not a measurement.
{"formula": "RbK2Cu3Sb2", "space_group": "R-3m", "property": "Mössbauer parameters", "of": {"nucleus": "121Sb"}, "method": {"name": "r²SCAN+rVV10", "program": "dft", "known_error": "In our tests its isomer shifts missed 16 measured ones by 0.5 mm/s on average, and its quadrupole couplings missed 83 measured ones of various elements, three of them Sb's, by 10% in the median."}, "notes": ["The parameters are for atoms at rest. Velocities are for the γ ray of 37.13 keV. The coupling is eQVzz, for the ground level's tabulated quadrupole moment Q of −543 mb (Stone, IAEA, INDC(NDS)-0833, 2021).", "The isomer shift is against InSb, from the density at the nucleus by a straight line that is fitted to the measured shifts of 16 sites. In our tests that line put InSb itself at +0.47 mm/s, and not at zero. How well it ranks similar crystals hasn't been tested.", "Spin–orbit coupling is left out, which can move the gradients at and beside Sb. In our tests it moved some heavy elements' by next to nothing, and Bi's in Bi₂Se₃ by over half.", "The remaining notes are on the crystal's structure and ground state.", "The gap in r²SCAN+rVV10 is typically 20 to 30% too narrow, by our tests."], "values": {"sites": {"Sb": {"isomer_shift_mm_per_s": 1.35, "quadrupole_coupling_mm_per_s": -0.69, "Vzz_1e21_V_per_m2": 1.58, "asymmetry": 0, "Vzz_axis": "along c"}}}, "structure": {"cell": {"a": 5.981, "c": 21.735}, "sites": [["Rb", "3a", 0, 0, 0], ["K", "6c", 0, 0, 0.4157], ["Cu", "9d", 0.5, 0, 0.5], ["Sb", "6c", 0, 0, 0.2505]], "relaxed_in": "r²SCAN+rVV10", "starting_structure": "a guess, made by putting other elements into a known structure and scaling its cell"}, "ground_state": {"method": "r²SCAN+rVV10", "program": "dft", "energy_above_hull_meV_per_atom": 77, "magnetic_order": "none"}, "notes_on_the_results": {"notes": ["By Löwdin's projections, Sb's valence shell holds 1.70 s and 4.48 p electrons, of which the p orbital along the axis of Vzz holds 1.46 electrons, and the two across it 1.51 each on average. These counts move charge from anions to cations, so they compare only between sites with like neighbours, and to about 0.03 electron. In our tests an imbalance of under 0.2 electron followed the gradient poorly. In a few test crystals an s electron was worth about −19 mm/s of shift, and a p electron +1."]}, "run_times": {"this_property": ["r²SCAN+rVV10 single point with electric field gradients (8 atoms, 196 k-points): 28 s on 4 vCPUs (Intel Xeon).", "r²SCAN+rVV10 single point (8 atoms, 196 k-points): 38 s on 4 vCPUs (Intel Xeon).", "Together these used 4.4 vCPU-minutes."]}}